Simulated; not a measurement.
{"formula": "ZnSnAsP", "space_group": "R3m", "property": "Seebeck coefficient against doping and temperature", "of": {"carriers": "electrons"}, "method": {"name": "Boltzmann equation at a constant relaxation time, on r²SCAN's bands with spin–orbit coupling", "program": "The DFT code and BoltzTraP2 26.3.1", "known_error": "In our tests on 18 doped crystals with gaps under 1 eV in r²SCAN, it missed 76 measured coefficients by 24 μV/K in the median, and nine in ten by under 100."}, "notes": ["BoltzTraP2 interpolated the bands from 259 k-points that symmetry leaves distinct, and misses further points near the edges by about 1 meV.", "The undoped values hang on the gap, and the coefficient above all on the assumption that electrons and holes have the same relaxation time. At 300 K they hold only for a perfect crystal, since a real one's defects can outnumber so few carriers.", "Each mass is that of one parabolic band with as many electrons and the same conductivity or Seebeck coefficient. Those are of the electrons alone, and count the undoped crystal's own among them.", "The values without an axis are for grains of all orientations side by side.", "While one sign of carrier conducts, the coefficient depends on how the relaxation time changes with energy, and not on its length. The second set of values has scattering in proportion to the density of states, which in doped crystals missed measurements by more, nearly always falling short, and sometimes had the wrong sign.", "Doping only moves the Fermi level in the static crystal's bands, which is crude at 10²¹ per cm³. Phonon drag and polarons are left out, and whether the crystal can be so doped or so heated isn't calculated."], "caution": "Some of these results are doubtful; see the notes after them.", "structure": {"cell": {"a": 4.062, "c": 20.121}, "sites": [["Zn", "3a", 0, 0, 0], ["Sn", "3a", 0, 0, 0.4767], ["As", "3a", 0, 0, 0.8699], ["P", "3a", 0, 0, 0.3538]], "relaxed_in": "r²SCAN", "starting_structure": "a calculated one from the Alexandria database"}, "values": {"net_doping_per_cm3": [1e+18, 1e+19, 1e+20, 1e+21], "seebeck_coefficient_microvolt_per_K": {"300 K": [-172, -101, -82, null], "600 K": [-215, -222, -141, null], "900 K": [-149, -237, -186, null]}, "seebeck_coefficient_with_scattering_by_density_of_states_microvolt_per_K": {"300 K": [-115, 5, -17, null], "600 K": [-166, -50, 0, null], "900 K": [-134, -100, -19, null]}, "seebeck_coefficient_by_axis_microvolt_per_K": {"a": {"300 K": [-171, -95, -81, null], "600 K": [-188, -213, -140, null], "900 K": [-105, -214, -185, null]}, "c": {"300 K": [-176, -116, -85, null], "600 K": [-291, -246, -144, null], "900 K": [-275, -293, -188, null]}}, "conductivity_over_relaxation_time_1e18_per_ohm_m_s": {"300 K": [0.32, 2.2, 15, null], "600 K": [0.44, 1.9, 14, null], "900 K": [1.5, 2.3, 13, null]}, "conductivity_over_relaxation_time_by_axis_1e18_per_ohm_m_s": {"a": {"300 K": [0.36, 2.5, 15, null], "600 K": [0.48, 2.0, 14, null], "900 K": [1.7, 2.4, 13, null]}, "c": {"300 K": [0.24, 1.8, 15, null], "600 K": [0.34, 1.7, 14, null], "900 K": [1.2, 2.0, 13, null]}}, "undoped_seebeck_coefficient_microvolt_per_K": {"300 K": -235, "600 K": -143, "900 K": -132}, "undoped_seebeck_coefficient_with_scattering_by_density_of_states_microvolt_per_K": {"300 K": -385, "600 K": -193, "900 K": -138}, "undoped_seebeck_coefficient_by_axis_microvolt_per_K": {"a": {"300 K": -202, "600 K": -104, "900 K": -85}, "c": {"300 K": -345, "600 K": -268, "900 K": -268}}, "undoped_conductivity_over_relaxation_time_1e18_per_ohm_m_s": {"300 K": 0.013, "600 K": 0.33, "900 K": 1.5}, "undoped_conductivity_over_relaxation_time_by_axis_1e18_per_ohm_m_s": {"a": {"300 K": 0.016, "600 K": 0.38, "900 K": 1.6}, "c": {"300 K": 0.0092, "600 K": 0.24, "900 K": 1.1}}, "undoped_carriers_of_each_sign_per_cm3": {"300 K": 3.2e+16, "600 K": 1.1e+18, "900 K": 6.5e+18}, "fermi_level_above_the_conduction_band_bottom_eV": {"300 K": [0.03, 0.16, 0.3, null], "600 K": [-0.01, 0.1, 0.27, null], "900 K": [-0.01, 0.04, 0.24, null]}, "conductivity_mass_in_electron_masses": {"300 K": [0.088, 0.13, 0.19, null], "600 K": [0.12, 0.15, 0.2, null], "900 K": [0.17, 0.18, 0.21, null]}, "seebeck_mass_in_electron_masses": {"300 K": [0.075, 0.17, 0.62, null], "600 K": [0.17, 0.28, 0.6, null], "900 K": [0.39, 0.43, 0.61, null]}, "highest_power_factor_over_relaxation_time_1e10_W_per_m_K2_s": {"300 K": 10, "600 K": 30, "900 K": 54}, "doping_at_that_power_factor_per_cm3": {"300 K": 9e+19, "600 K": 2e+20, "900 K": 3e+20}, "seebeck_coefficient_at_that_power_factor_microvolt_per_K": {"300 K": -87, "600 K": -116, "900 K": -126}, "with_a_coefficient_of_at_least_100_microvolt_per_K": {"highest_power_factor_over_relaxation_time_1e10_W_per_m_K2_s": {"300 K": 9.7}, "doping_at_that_power_factor_per_cm3": {"300 K": 6e+19}, "seebeck_coefficient_at_that_power_factor_microvolt_per_K": {"300 K": -100}}, "gap_of_these_bands_eV": 0.22}, "ground_state": {"method": "r²SCAN", "program": "dft", "energy_above_hull_meV_per_atom": 39, "magnetic_order": "none"}, "notes_on_the_results": {"notes": ["The undoped crystal's own electrons and holes change the coefficient by 10 μV/K or more up to 10¹⁸ per cm³ at 600 K and up to 10¹⁹ at 900 K, and the second set's often at heavier doping and lower temperature too. Those values hang on the gap, and on giving electrons and holes the same relaxation time. r²SCAN usually makes a gap too narrow. HSE06 gives these bands a gap of 0.57 eV.", "The bands have a gap of 0.22 eV, against a gap of 0.24 eV without spin–orbit coupling.", "Within 0.3 eV of their bottom, the conduction bands have minima at Γ (one valley) and at the zone-boundary point k = (0, 0.5, 1) (3 valleys, 0.22 eV higher). Here k is in the reciprocal axes of the conventional cell. Valleys with a barrier of under 15 meV between them count as one.", "A null Seebeck coefficient at one doping is where the Fermi level would lie over 0.5 eV beyond the gap, which wasn't calculated.", "The highest power factor is sought among the dopings of 10¹⁷ to 10²¹ per cm³ that give the coefficient the carriers' own sign, and leave the Fermi level within 0.5 eV of the gap. At 300 K its coefficient is under 100 μV/K in size, so the carriers' own conduction of heat would leave a poor thermoelectric.", "The remaining notes are on the crystal's structure and ground state.", "In r²SCAN, a gap as narrow as this crystal's is often half the real one, or less."]}, "run_times": {"this_property": ["r²SCAN+SOC single point with band energies, 2 runs (4 atoms, 196 k-points): 16 s (bands at 22 k-points) and 18 s (bands at 58 k-points) on 4 vCPUs (AMD EPYC).", "r²SCAN+SOC single point with band energies, 2 runs (4 atoms, 196 k-points): 9 s (bands at 105 k-points) and 9 s (bands at 106 k-points) on 16 vCPUs (AMD EPYC).", "BoltzTraP2, band interpolation and Boltzmann transport (4 atoms, 10 bands, 259 irreducible k-points): 24 s on 4 vCPUs (AMD EPYC).", "BoltzTraP2, band interpolation and search for valleys (4 atoms, 10 bands, 259 irreducible k-points): 21 s on 4 vCPUs (AMD EPYC).", "Together these used 10 vCPU-minutes."]}}